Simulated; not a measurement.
{"guest": "O", "face": "NbSi₂(10-12)", "about": "O in place of Si, from the face inwards. That bears on whether it gathers at the face of a growing film of NbSi2, or is buried in it. The face was cut from the crystal with a = 4.81, c = 6.61 Å, with Si outermost.", "method": "Plane-wave PAW DFT in VASP 6.6.1, with its usual datasets at 450 eV. rev-vdW-DF2 made the structures, from the proposals of the learned potential PET-MAD. RPBE, BEEF-vdW and r²SCAN+rVV10 are single points on those, with all lengths scaled to each one's own lattice. The face is an ideal one, in a small cell with no other defect, and energies are electronic unless they say otherwise. The slab is Nb24Si52, 10.2 Å thick with its lowest 24 atoms held, in a cell of 1.02 nm² by 23.9 Å. Its k-mesh is 2×2 shifted for structures and 4×3 shifted for energies, which are extrapolated from a Gaussian smearing of 0.2 eV, and have a dipole correction. The slab's runs have no spin, and each state was tested for a magnet from one start in rev-vdW-DF2. As the clean slab relaxed, an atom moved by 0.39 Å from the ideal cut. Against rev-vdW-DF2's, lengths are +0.5% in RPBE, +0.0% in BEEF-vdW, -0.4% in r²SCAN+rVV10. The guest is counted from H2O less H2, in the gas, and the atom that it replaces from solid Si, which needn't be in equilibrium with this compound.", "search": "One Si atom was replaced in each of 4 of its planes. At each site, PET-MAD relaxed 32 starts up to 1.5 Å off the site, and DFT the lowest one or two that stayed within 2.4 Å of it and left the other atoms on theirs. Any structure in which whole planes of the film had slid was set aside, even if lower, since these values are for the unfaulted film. The guest may be lower between the atoms, on top of the face, or where a neighbour has filled the site, none of which is sought here, and nor is any barrier.", "known_errors": ["Our check against measurements, mostly quoted ones, had only lone atoms in pure metals, with no halogen and only two on a lattice site. It added the interstitials' zero-point energies. For the deepest H's energy against the enthalpy of solution in the bulk, in 14 cases (H), rev-vdW-DF2 was off by a mean 0.11 eV (24% of their mean size), and by 21% in the changes between them, which met our mark. The first figure is 42% in RPBE, 52% in BEEF-vdW and 23% in r²SCAN+rVV10. For the face's state against the deepest, beside the enthalpy of segregation, in 15 cases (C, S, Si and H), rev-vdW-DF2 was off by a mean 0.29 eV (23% of their mean size), and by 56% in the changes between them, which missed our mark. The first figure is 25% in RPBE, 25% in BEEF-vdW and 30% in r²SCAN+rVV10. Those on a lattice site were off by 0.70 eV (50%) and 0.75 eV (79%), against measurements that we had marked beforehand as weak.", "In random samples, the differences between a case's states and tops moved by a mean 0.01 eV (1% of their mean size) and at most 0.10 eV, in 174 cases, with two more k-points each way in rev-vdW-DF2. Lone atoms' formation energies then moved by a mean 0.01 eV (1% of their mean size) and at most 0.14 eV, in 171 cases. The Bader charges' grid wasn't tested.", "Our DFT code, a second code with its own datasets, differed on the energies between states and tops by a mean 0.02 eV (1% of their mean size) and at most 0.14 eV, in 122 cases, and in r²SCAN+rVV10 by a mean 0.02 eV (1% of their mean size) and at most 0.15 eV, in 122 cases. It didn't repeat the formation energies.", "On lattice sites, a larger slab moved those differences in rev-vdW-DF2 by a mean 0.11 eV (13% of their mean size) and at most 0.53 eV, in 18 cases, and the formation energies by a mean 0.09 eV (5% of their mean size) and at most 0.59 eV, in 20 cases.", "Between the atoms, a larger slab moved those differences in rev-vdW-DF2 by a mean 0.08 eV (4% of their mean size) and at most 0.37 eV, in 9 cases, and the formation energies by a mean 0.05 eV (4% of their mean size) and at most 0.20 eV, in 9 cases.", "With three times the starts, on the same potential, 1 of 119 states and 1 of 15 tops were new or over 0.05 eV lower."], "sites": [{"site_under_the_outermost_atoms_Å": 0.0, "the_guest_lies": "beside or over the vacancy, rather than in it", "formation_energy_eV": {"rev-vdW-DF2": -0.43, "RPBE": -0.17, "BEEF-vdW": -0.4, "r²SCAN+rVV10": -0.44, "range": "0.27 eV, 75% of their mean size", "signs": "agree"}, "energy_over_that_at_4.1_Å_eV": {"rev-vdW-DF2": -3.02, "RPBE": -3.21, "BEEF-vdW": -3.26, "r²SCAN+rVV10": -3.09, "range": "0.24 eV, 8% of their mean size", "signs": "agree"}, "in_rev-vdW-DF2": {"move_off_the_site_Å": 1.69, "height_over_the_clean_face's_outermost_atoms_Å": 0.36, "nearest_neighbours_Å": {"Nb": [1.93, 1.96]}, "bader_charge_e": -1.04, "largest_move_of_a_film_atom_Å": 0.25, "it_and_its_neighbours_Å": "O 0.00 0.00 0.36; Nb -0.30 -1.30 -1.04; Nb 0.89 1.41 -0.68"}}, {"site_under_the_outermost_atoms_Å": 0.4, "the_guest_lies": "beside or over the vacancy, rather than in it", "formation_energy_eV": {"rev-vdW-DF2": -0.57, "RPBE": -0.28, "BEEF-vdW": -0.5, "r²SCAN+rVV10": -0.58, "range": "0.30 eV, 62% of their mean size", "signs": "agree"}, "energy_over_that_at_4.1_Å_eV": {"rev-vdW-DF2": -3.15, "RPBE": -3.32, "BEEF-vdW": -3.36, "r²SCAN+rVV10": -3.24, "range": "0.21 eV, 6% of their mean size", "signs": "agree"}, "in_rev-vdW-DF2": {"move_off_the_site_Å": 1.56, "height_over_the_clean_face's_outermost_atoms_Å": -0.13, "nearest_neighbours_Å": {"Nb": [1.92, 1.98]}, "bader_charge_e": -1.04, "largest_move_of_a_film_atom_Å": 0.16, "it_and_its_neighbours_Å": "O 0.00 0.00 -0.13; Nb -0.96 1.35 -1.11; Nb 0.17 -1.49 -1.44"}}, {"site_under_the_outermost_atoms_Å": 1.9, "the_guest_lies": "beside or over the vacancy, rather than in it", "formation_energy_eV": {"rev-vdW-DF2": 1.44, "RPBE": 1.87, "BEEF-vdW": 1.68, "r²SCAN+rVV10": 1.57, "range": "0.43 eV, 26% of their mean size", "signs": "agree"}, "energy_over_that_at_4.1_Å_eV": {"rev-vdW-DF2": -1.15, "RPBE": -1.18, "BEEF-vdW": -1.19, "r²SCAN+rVV10": -1.09, "range": "0.10 eV, 9% of their mean size", "signs": "agree"}, "in_rev-vdW-DF2": {"move_off_the_site_Å": 1.92, "height_over_the_clean_face's_outermost_atoms_Å": -0.2, "nearest_neighbours_Å": {"Si": [1.77], "Nb": [2.0, 2.19]}, "bader_charge_e": -1.38, "largest_move_of_a_film_atom_Å": 0.32, "it_and_its_neighbours_Å": "O 0.00 0.00 -0.20; Si 0.92 -1.50 -0.34; Nb -1.62 -0.60 -1.22; Nb -0.30 2.09 -0.76"}}, {"site_under_the_outermost_atoms_Å": 4.1, "the_guest_lies": "beside or over the vacancy, rather than in it", "formation_energy_eV": {"rev-vdW-DF2": 2.59, "RPBE": 3.04, "BEEF-vdW": 2.86, "r²SCAN+rVV10": 2.66, "range": "0.45 eV, 16% of their mean size", "signs": "agree"}, "in_rev-vdW-DF2": {"move_off_the_site_Å": 1.24, "height_over_the_clean_face's_outermost_atoms_Å": -3.16, "nearest_neighbours_Å": {"Si": [1.79], "Nb": [2.02]}, "bader_charge_e": -1.37, "largest_move_of_a_film_atom_Å": 0.21, "it_and_its_neighbours_Å": "O 0.00 0.00 -3.16; Si -0.21 -1.63 -2.43; Nb -0.05 1.07 -1.45"}}], "doubts": ["Some of these results are doubtful; see the notes after them."], "notes_on_the_results": {"doubts": ["The state at 1.9 Å isn't the lowest that was found. A structure with one of the film's atoms moved by over 1.5 Å lies 0.36 eV lower, in rev-vdW-DF2 on the structures' mesh, and such structures weren't sought for themselves."]}, "run_times": ["rev-vdW-DF2 single points on a crystal at several volumes in VASP, 2 runs (2 to 9 atoms): 395 to 774 s each on 16 vCPUs (AMD EPYC).", "RPBE single points on a crystal at several volumes in VASP, 2 runs (2 to 9 atoms): 23 to 153 s each on 16 vCPUs (AMD EPYC).", "BEEF-vdW single points on a crystal at several volumes in VASP, 2 runs (2 to 9 atoms): 395 to 795 s each on 16 vCPUs (AMD EPYC).", "r²SCAN+rVV10 single points on a crystal at several volumes in VASP, 2 runs (2 to 9 atoms): 367 to 637 s each on 16 vCPUs (AMD EPYC).", "a search with the learned potential PET-MAD, 5 runs (76 atoms): 61 to 130 s each on 16 vCPUs (AMD EPYC).", "rev-vdW-DF2 relaxation of a slab in VASP, with the learned potential PET-MAD choosing the steps, 8 runs (76 atoms): 668 to 1,349 s each on 16 vCPUs (AMD EPYC).", "rev-vdW-DF2 single point on a slab in VASP, with Bader's charges by critic2, 5 runs (76 atoms): 550 to 1,038 s each on 16 vCPUs (AMD EPYC, Intel Xeon).", "RPBE, BEEF-vdW and r²SCAN+rVV10 single points on a slab in VASP, 5 runs (76 atoms): 2,353 to 5,714 s each on 16 vCPUs (AMD EPYC, Intel Xeon).", "rev-vdW-DF2 test for spin in VASP, 5 runs (76 atoms): 903 to 7,294 s each on 16 vCPUs (AMD EPYC).", "rev-vdW-DF2 relaxation of a molecule, and its single points in four functionals, in VASP, 2 runs (2 to 3 atoms): 132 to 209 s each on 16 vCPUs (AMD EPYC)."]}